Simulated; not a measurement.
{"formula": "Sr2ZnO3", "space_group": "Pnma", "property": "surface energy and band edges", "of": {"face": "(0 0 1)", "terminations": ["Sr, with O at 0.22 Å beneath it as cut", "Zn, with O at 0.34 Å beneath it as cut"]}, "method": {"name": "r²SCAN on a slab, with HSE06 for the band edges that are marked so", "program": "dft", "known_error": "In our tests on ten faces, ionisation energies were on average 0.4 eV off in HSE06 and 0.8 in r²SCAN, and up to 1.1 and 1.7 too low (MgO), and seven faces' affinities 0.3 and 0.4 eV off on average, and up to 0.9 and 1.2; the surface energy is untested."}, "notes": ["The band edges are the crystal's own, and leave out the face's states in the gap, which either side may hold.", "The cut breaks 15.9 Sr–O (2.59 to 2.70 Å) and 4.0 Zn–O (2.01 Å) bonds per nm², for the two new faces together.", "The slab's two sides differ, so its energy and stress are their means, and any pair of numbers is in the order of the terminations.", "The slab is bare and stoichiometric. A learned potential (PET-OMat) chose its cut and starting positions, from which r²SCAN relaxed it, with its middle held. A reconstruction may have been missed.", "The remaining notes are on the crystal's structure and ground state.", "The gap in r²SCAN is typically 20 to 30% too narrow, by our tests."], "caution": "Some of these results are doubtful; see the notes after them.", "values": {"mean_surface_energy_J_per_m2": 0.84, "ionisation_energy_eV": [3.75, 5.13], "electron_affinity_eV": [0.46, 1.84], "ionisation_energy_hse06_eV": [4.43, 5.77], "electron_affinity_hse06_eV": [0.13, 1.47], "empty_surface_states_below_conduction_bottom_eV": 0.38, "mean_tensile_surface_stress_averaged_over_directions_N_per_m": 1.5, "outer_atoms_move_out_from_slab_middle_A": [{"Sr": -0.14}, {"Zn": -0.29}]}, "structure": {"cell": {"a": 7.222, "b": 3.485, "c": 13.917}, "sites": [["Sr", "4c", 0.0912, 0.25, 0.2175], ["Sr", "4c", 0.2196, 0.25, 0.9514], ["Zn", "4c", 0.1121, 0.25, 0.6248], ["O", "4c", 0.0197, 0.25, 0.4], ["O", "4c", 0.1655, 0.25, 0.7667], ["O", "4c", 0.363, 0.25, 0.5711]], "relaxed_in": "r²SCAN", "starting_structure": "a guess, made by putting other elements into another crystal's structure, and relaxing or resizing it with learned potentials", "slab": {"atoms": 48, "thickness_A": 27.8, "surface_cell": {"a": 3.49, "b": 7.22, "gamma": 90.0}}}, "ground_state": {"method": "r²SCAN", "program": "dft", "energy_above_hull_meV_per_atom": 6, "magnetic_order": "none"}, "notes_on_the_results": {"notes": ["The lowest of the face's empty states lies only 0.85 eV under the lower of the two vacuum levels. If it's on that side, it may reach well outside the face."]}, "run_times": {"this_property": ["The learned potential PET-OMat, first guess at the structure, which DFT may not use (24 atoms): 11 s on 4 vCPUs (Intel Xeon).", "The learned potential PET-OMat, screening and relaxations of candidate slabs, 3 runs (at most 128 atoms): from 91 s (1 face) to 5.7 min (15 faces) on 16 vCPUs, summing to 9.0 min.", "r²SCAN single point, 10 runs (cell with vacuum): from 29 s (48 atoms, 18 k-points) to 91 s (72 atoms, 12 k-points) on 16 vCPUs (Intel Xeon), summing to 8.8 min.", "r²SCAN single point, 9 runs: from 24 s (24 atoms, 36 k-points) to 44 s (48 atoms, 4 k-points, cell with vacuum) on 4 vCPUs (Intel Xeon), summing to 5.2 min.", "r²SCAN relaxation in a fixed cell, 10 runs (cell with vacuum): from 20 s (24 atoms, 15 k-points, 5 steps) to 74 s (48 atoms, 15 k-points, 5 steps) on 16 vCPUs (Intel Xeon), summing to 7.7 min.", "r²SCAN single point with band energies, 5 runs (cell with vacuum): from 67 s (48 atoms, 18 k-points, bands at 28 k-points) to 3.1 min (72 atoms, 12 k-points, bands at 23 k-points) on 16 vCPUs (Intel Xeon), summing to 11 min.", "r²SCAN single point with band energies, 2 runs (24 atoms, 24 k-points, bands at 1 k-point): 17 to 20 s each on 4 vCPUs (Intel Xeon).", "HSE06 single point, 6 runs: from 43 s (24 atoms, 24 k-points) to 82 s (48 atoms, 4 k-points, cell with vacuum) on 16 vCPUs (Intel Xeon), summing to 6.5 min.", "Together these used 12 vCPU-hours.", "These runs were for 5 cuts of its faces together."]}}